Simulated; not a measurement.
{"formula": "NdAuSn", "space_group": "P6_3mc", "property": "band gap", "method": {"name": "HSE06, without phonons or spin–orbit coupling", "program": "our DFT code", "known_error": "In our tests HSE06 closed several narrow gaps, of up to 0.3 eV, and an optical one of 0.75 eV. A zero can also be false where the real crystal has a lower symmetry."}, "notes": ["The remaining notes are on the crystal's structure and ground state.", "Nd is calculated as trivalent, with its 4f electrons held in the core, so their moment and levels are left out. Its PAW file is pslibrary's, regenerated with an added f projector that was set by agreement with VASP.", "The ground state's values with spin–orbit coupling are our DFT code's without it, plus the changes that VASP finds in r²SCAN, since our DFT code can't add it with our PAW files that hold 4f electrons in the core."], "caution": "Some of these results are doubtful; see the notes after them.", "values": {"band_gap_eV": 0.0}, "structure": {"cell": {"a": 4.741, "c": 7.71}, "sites": [["Nd", "2a", 0, 0, 0], ["Au", "2b", "1/3", "2/3", 0.1832], ["Sn", "2b", "1/3", "2/3", 0.7753]], "relaxed_in": "r²SCAN", "starting_structure": "a calculated one from the Materials Project"}, "ground_state": {"method": "r²SCAN", "program": "our DFT code", "energy_above_hull_meV_per_atom": 22, "band_gap_eV": 0.0, "band_gap_with_spin_orbit_eV": 0.0, "magnetic_order_without_4f_moments": "none"}, "notes_on_the_results": {"notes": ["The valence and conduction bands overlap, by at least 0.65 eV.", "With spin–orbit coupling a gap may open where bands touch or cross.", "The remaining notes are on the crystal's structure and ground state.", "The crystal lies 22 meV per atom above another structure of this formula, one built by analogy with a form of SmAuSn, in space group F-43m."]}, "run_times": {"this_property": ["Our DFT code, HSE06 single point with band energies (6 atoms, 144 k-points, bands at 2 k-points): 59 s on 16 vCPUs (AMD EPYC)."]}}